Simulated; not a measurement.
{"formula": "ScMgPd4Sn2", "space_group": "R-3m", "property": "plasma frequency and Fermi velocity", "method": {"name": "r²SCAN", "program": "The DFT code and BoltzTraP2 26.3.1", "known_error": "In our tests on 28 metals, its plasma frequencies missed the measured ones by 13% in the median and were mostly too high, most of all in the magnets Fe and FeSn, at 1.7 and 2.6 times the measured."}, "notes": ["BoltzTraP2 interpolated the bands from 144 irreducible k-points. The sums over the Fermi surface are at 300 K, without spin–orbit coupling. The plasma frequency is Drude's, unscreened. All electrons are taken to have one mean free path λ, which isn't calculated. Correlations that make electrons heavier are left out."], "structure": {"cell": {"a": 4.594, "c": 22.498}, "sites": [["Sc", "3a", 0, 0, 0], ["Mg", "3b", 0, 0, 0.5], ["Pd", "6c", 0, 0, 0.1252], ["Pd", "6c", 0, 0, 0.3754], ["Sn", "6c", 0, 0, 0.2494]], "relaxed_in": "r²SCAN", "starting_structure": "a calculated one from the Alexandria database"}, "values": {"plasma_frequency_eV": 5.42, "rms_fermi_velocity_1e5_m_per_s": 6.89, "resistivity_times_mean_free_path_1e-16_ohm_m2": 11.9, "lowest_plasma_frequency_eV": 5.27, "highest_plasma_frequency_eV": 5.5, "resistivity_times_mean_free_path_along_best_axis_1e-16_ohm_m2": 11.4, "resistivity_times_mean_free_path_along_worst_axis_1e-16_ohm_m2": 12.8}, "ground_state": {"method": "r²SCAN", "program": "dft", "energy_above_hull_meV_per_atom": 11, "magnetic_order": "none"}, "notes_on_the_results": {"notes": ["The plasma frequency is 5.50 eV in the ab plane and 5.27 along c, with a root mean square of 5.42. On their own k-mesh, these sums have 0.41 states per eV and atom at the Fermi level.", "The resistivity times λ is 11.4 × 10⁻¹⁶ Ω m² in the ab plane and 12.8 along c, with a harmonic mean of 11.9."]}, "run_times": {"this_property": ["r²SCAN single point with band energies, 2 runs (8 atoms, 392 k-points): 17 s (bands at 58 k-points) and 25 s (bands at 144 k-points) on 4 vCPUs (AMD EPYC).", "r²SCAN single point with band energies (8 atoms, 392 k-points, bands at 320 k-points): 16 s on 16 vCPUs (AMD EPYC).", "BoltzTraP2, band interpolation and Boltzmann transport, 2 runs (8 atoms, 5 bands): 9 s (58 irreducible k-points) and 9 s (144 irreducible k-points) on 4 vCPUs (AMD EPYC).", "Together these used 8.3 vCPU-minutes."]}}